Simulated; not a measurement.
{"formula": "MnZrO4", "space_group": "P2/c", "property": "electronic permittivity and Born charges", "method": {"name": "HSE06 perturbation theory, with the ions held, on the structure from r²SCAN+U (U = 1.7 eV on Mn), in its magnetic order", "program": "dft", "known_error": "In our tests of HSE06 on 15 magnetic insulators, beside four in which it gave no value or didn't finish, the electronic permittivity was typically 6% from the measured one, and no crystal's mean error was much over 10%, except in two compounds of Eu, whose values were 20 and 51% too high."}, "notes": ["The indices and the reflectance, at normal incidence, hold well below the gap and above the vibrations, and the polarisability is by Clausius and Mossotti's relation. A single permittivity is a mean over directions, and the single index and the reflectance follow from the mean electronic permittivity. The principal indices are listed lowest first, and the birefringence is their spread.", "Tensors have x along a and y in the plane of a and b, and a Born tensor is that of the atom at its site's listed position, with a row for each direction of the field. An element's sites are numbered in the structure's order.", "The structure's stability wasn't tested in HSE06.", "The remaining notes are on the crystal's structure and ground state.", "In our tests on oxides, the gap in r²SCAN with a U missed measured ones by 0.5 eV on average, and was about as often too wide as too narrow.", "r²SCAN+U can choose the wrong magnetic order, or give one to a crystal that really has none."], "structure": {"cell": {"a": 4.779, "b": 5.204, "c": 5.04, "beta": 98.84}, "sites": [["Mn", "2e", 0, 0.1634, 0.25], ["Zr", "2f", 0.5, 0.719, 0.25], ["O", "4g", 0.2313, 0.0794, 0.9832], ["O", "4g", 0.2571, 0.4055, 0.402]], "relaxed_in": "r²SCAN+U (U = 1.7 eV on Mn)", "starting_structure": "a calculated one from the Alexandria database"}, "values": {"electronic_permittivity": 6.07, "refractive_index": 2.46, "principal_refractive_indices": [2.371, 2.412, 2.599], "birefringence": 0.228, "reflectance_below_the_gap": 0.178, "electronic_polarisability_Å3_per_formula_unit": 9.28, "electronic_permittivity_tensor": [[6.09, 0, 0.43], [0, 5.62, 0], [0.43, 0, 6.48]], "born_charges_e": [{"site": "Mn", "mean": 4.4, "tensor": [[4.21, 0, 0.6], [0, 4.0, 0], [0.53, 0, 4.98]]}, {"site": "Zr", "mean": 5.84, "tensor": [[6.23, 0, 0.05], [0, 5.13, 0], [0.38, 0, 6.16]]}, {"site": "O1", "mean": -2.45, "tensor": [[-2.63, -0.49, 0.67], [-0.6, -1.91, -0.09], [0.7, -0.33, -2.8]]}, {"site": "O2", "mean": -2.67, "tensor": [[-2.6, -1.11, -1.0], [-1.29, -2.65, -0.21], [-1.16, -0.01, -2.77]]}]}, "ground_state": {"method": "r²SCAN+U", "program": "dft", "energy_above_hull_meV_per_atom": 44, "magnetic_order": "antiferromagnetic"}, "run_times": {"this_property": ["HSE06 single point (24 atoms, 24 k-points, spin-polarised): 22 s on 16 vCPUs (AMD EPYC).", "HSE06 DFPT permittivity and Born charges with their ground state (24 atoms, 24 k-points, further k-points of its own for the field's response, spin-polarised): 3.4 min on 32 vCPUs (AMD EPYC).", "Together these used 1.9 vCPU-hours."]}}